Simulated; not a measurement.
{"formula": "La5AsTe4", "space_group": "I4/mmm", "property": "optical response and colour of a metal", "method": {"name": "r²SCAN+rVV10", "program": "dft", "known_error": "In our tests on 21 metals, its reflectance near 633 nm missed the measured one by 4 percentage points in the median, but by 19 to 28 in copper, TiN and AuAl₂, and in an earlier test by 38 in VN."}, "notes": ["The spectrum is that of independent particles, without local fields or spin–orbit coupling. The free electrons' damping isn't calculated, but taken as 0.1 eV. The transitions between bands are smeared by 0.1 eV, and their lifetimes, which would smooth peaks and dips, are left out.", "A reflectance is a flat surface's at normal incidence, and the colour is that of its mirror reflection in daylight. They and ε are means over polarisations. The film is free-standing and has that mean ε, and the sunlight is AM1.5G. The sphere is far smaller than the wavelength, and a value for a range is a mean over photon energy. The dip is the lowest clear local minimum from 390 to 750 nm, and its place is only rough.", "r²SCAN+rVV10 misplaces the f levels of La, so the transitions from or to them are unreliable.", "The lowest plasmon is taken as the first energy at which ε₁ rises through zero with an ε₂ under 2, or under 5 if that zero is sharp. The strongest peak of energy loss can lie far higher. Over 8 eV ε₁ often grazes zero, so the plasmon can be many eV wide, and another zero could have counted. Its energy hasn't been tested against measurement."], "structure": {"cell": {"a": 4.52, "c": 32.171}, "sites": [["La", "2a", 0, 0, 0], ["La", "4e", 0, 0, 0.2034], ["La", "4e", 0, 0, 0.4073], ["As", "2b", 0, 0, 0.5], ["Te", "4e", 0, 0, 0.101], ["Te", "4e", 0, 0, 0.3042]], "relaxed_in": "r²SCAN+rVV10", "starting_structure": "a calculated one from the Alexandria database"}, "values": {"unscreened_plasma_energy_of_free_electrons_eV": 3.97, "least_unscreened_plasma_energy_over_polarisations_eV": 3.14, "polarisation_of_plasmon_and_onset": "across c", "lowest_plasmon_eV": 10.42, "interband_onset_eV": null, "reflectance_percent": {"450 nm": 20, "550 nm": 20, "633 nm": 18, "650 nm": 17}, "permittivity_at_633_nm": {"ε1": 3.2, "ε2": 3.4}, "dip_in_reflectance": {"wavelength_nm": 700, "reflectance_percent": 14}, "interband_ε2": {"0.5 eV": 17, "0.75 eV": 12, "1 eV": 3.9, "1.25 eV": 2.4, "1.5 eV": 2.3, "2 eV": 3.3, "3 eV": 3.7, "5 eV": 9.6}, "colour_CIELAB": {"L*": 51, "a*": -2, "b*": -3, "C*": 3}, "sunlight_absorbed_by_an_opaque_piece_percent": 58, "daylight_through_a_10_nm_film_percent": 68, "width_of_hyperbolic_range_eV": 0.0, "absorption_of_a_small_sphere_in_water_um2_per_um3": {"400 to 700 nm": 12, "700 to 1350 nm": 23}, "mean_interband_ε2_from_800_to_2500_nm": 7.0}, "ground_state": {"method": "r²SCAN+rVV10", "program": "dft", "energy_above_hull_meV_per_atom": 22, "magnetic_order": "none"}, "notes_on_the_results": {"notes": ["The free electrons' plasma energy is 3.97 eV (4.3 across c and 3.1 along c). The plasmon is given for light polarised across c, where the crystal conducts best. That polarisation's ε₁ first rises through zero at 1.63 eV, but with an ε₂ of 2.5 that is too damped to count as a plasmon. With such a loss a zero counts only if its width is under a fifth of its energy, and this one's width is 0.42 eV. The lowest zero that is sharp, or has little loss, is the plasmon at 10.42 eV.", "Up to 8 eV, the mean ε₂ of the transitions between bands has a local peak of 10 at 4.8 eV. For light polarised across c, the ε₂ of the transitions between bands is already over 1 at 0.3 eV, the lowest energy that is looked at, so no onset is given. A clear window, in which it stays under 1 just above the plasmon, is looked for only where the plasmon lies under 5 eV.", "Between 0.5 and 5 eV, a small sphere of it in water absorbs with its most prominent peak at 1.39 eV, where its cross-section for each volume is 54 μm² per μm³ and ε is −3.5 + 2.4i for the polarisation that absorbs most. The sphere's plasmon needs ε₁ near −3.5 and a small ε₂.", "From 6.08 eV to 6.27 eV, ε₁ is negative for one polarisation and positive for another, and that is the widest of several such stretches. But to count as hyperbolic it has to be larger in size than ε₂ in both, and no such range is 0.05 eV wide. Within that stretch it comes nearest at 6.20 eV, where ε is 0.90 + 7.9i across c and −0.12 + 7.6i along c."]}, "run_times": {"this_property": ["r²SCAN+rVV10 single point with independent-particle optics (10 atoms, 200 k-points, 218 bands, k·p interpolation between the k-points): 3.4 min on 4 vCPUs (AMD EPYC)."]}}